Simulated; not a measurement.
{"formula": "Fe4Zn5", "space_group": "I4/mmm", "property": "orbital make-up of the electronic states", "method": {"name": "r²SCAN, with Löwdin's projections of the states", "program": "our DFT code", "known_error": "In our tests on 61 crystals, our DFT code and VASP agreed within 0.05 eV on a centre and 1 point on a share nine times in ten, but another choice of orbitals often changes a share by 10 to 60% of itself, and typically moves a centre by 0.1 eV, or by 0.3 for an early metal's d and 0.7 for a metal's p."}, "notes": ["Our DFT code projects the states on free atoms' orbitals, made orthogonal by Löwdin's method, and our own script averages over energy, so counts and shares are approximate.", "A shell's centre is the mean energy of the middle 80% of its filled states, over all its element's atoms, and its marks are the means around their 10% and 90% points. Its count includes its share of the bonds, so a formally empty shell has one too.", "In our tests against measurement (in arXiv:1505.05245 and arXiv:2007.11150), r²SCAN put the d states of Zn and Cd 1.6 to 3.2 eV too high.", "Energies are from the Fermi level, and states are counted down to −12 eV, or −17 for Zn 3d. A shell may have gaps between its marks, so its centre is a mean and needn't be a level. Weight in a distant band can pull a mark far out, and the centre too.", "Densities of states are of both spins, and are converged to about 5%, except beside narrow peaks and in dips. Those at the Fermi level are averaged over about 0.1 eV, so beside a steep edge they take in its tail.", "The rest of the states lies in shells that aren't named, such as most elements' outer s, or in no orbital, as between the atoms. Most metals' empty p shells aren't projected on, so their neighbours' counts and shares take in part of that weight.", "The remaining notes are on the crystal's structure and ground state.", "r²SCAN puts the magnetic metals Cr, Fe and Co too low in energy beside many of their compounds, so one that has been made can seem unstable, most of all where that element is among its competing phases.", "r²SCAN can give a metal moments that are too large, or that the real one lacks, and can choose the wrong order."], "values": {"filled_shells": {"Fe 3d": {"electrons_per_atom": 6.8, "centre_eV": -2.69, "lower_mark_eV": -4.5, "upper_mark_eV": -0.9}, "Zn 3d": {"electrons_per_atom": 10.0, "centre_eV": -7.77, "lower_mark_eV": -8.4, "upper_mark_eV": -7.2}}, "states_at_the_fermi_level_per_eV_per_atom": 0.4, "mean_states_per_eV_per_atom_in_ranges_from_the_fermi_level": {"−1.5 to 0 eV": 0.62, "−0.3 to 0 eV": 0.4, "0 to 0.3 eV": 0.37, "0 to 1.5 eV": 0.5}, "shares_at_the_fermi_level_percent": {"Fe 3d": 60, "Zn 3d": 1, "the rest": 38}, "states_at_the_fermi_level_per_eV_per_atom_of_its_element": {"Fe 3d": 0.54, "Zn 3d": 0.009}}, "structure": {"cell": {"a": 8.429, "c": 3.249}, "sites": [["Fe", "8i", 0.3411, 0, 0], ["Zn", "2a", 0, 0, 0], ["Zn", "8h", 0.3314, 0.3314, 0]], "relaxed_in": "r²SCAN", "starting_structure": "a calculated one from the Open Quantum Materials Database"}, "ground_state": {"method": "r²SCAN", "program": "our DFT code", "energy_above_hull_meV_per_atom": 13, "magnetic_order": "ferromagnetic"}, "notes_on_the_results": {"notes": ["Within 1.5 eV of the Fermi level the density of states, per eV and atom and averaged over about 0.1 eV, is highest (1.05) at −1.35 eV. Within 1.5 eV of the Fermi level it is lowest (0.35) at +0.40 eV."]}, "run_times": {"this_property": ["Our DFT code, r²SCAN single point with density of states (9 atoms, 12×12×12 k-mesh, 22×22×22 k-mesh for the density of states, spin-polarised): 86 s on 16 vCPUs (AMD EPYC)."]}}